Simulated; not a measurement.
{"formula": "KGdHgSe3", "space_group": "Cmcm", "property": "relaxed structure and formation energy", "method": {"name": "r²SCAN+rVV10", "program": "dft"}, "notes": ["A learned potential took the relaxation's first steps, and DFT finished it. No distortion of lower symmetry was looked for, except any that an order of spins or orbitals brings, so the crystal may be unstable against one.", "The values with spin–orbit coupling rest on a further run, with no atom moved and the spins started along c. All the others leave it out.", "The hull is built from a list of measured and predicted phases of these elements, in the same method. Most of those were relaxed by a learned potential and then loosely by DFT, which in a few left the potential's cell as it was.", "A label such as Se1 counts that element's sites, in the structure's order.", "Our list of phases has no other structure of this formula, so none was compared.", "Its gap is called direct or indirect in the zone of the magnetic cell, which is twice as large as the crystal's primitive cell and folds its bands.", "The gap in r²SCAN+rVV10 is typically 20 to 30% too narrow, by our tests.", "With spin–orbit coupling a gap in r²SCAN+rVV10 is usually too narrow, so it needn't be nearer the real one than the gap without.", "r²SCAN+rVV10 can choose the wrong magnetic order, or give one to a crystal that really has none."], "caution": "Some of these results are doubtful; see the notes after them.", "values": {"formation_energy_eV_per_atom": -1.401, "energy_above_hull_meV_per_atom": 32, "cohesive_energy_eV_per_atom": 3.74, "band_gap_eV": 1.7, "gap_is_direct": true, "least_direct_gap_eV": 1.7, "density_g_per_cm3": 6.19, "volume_Å3_per_atom": 28.33, "magnetic_order": "antiferromagnetic", "kind_of_order_is_decided_in_this_method": true, "net_moment_μB_per_formula_unit": 0.0, "formation_energy_with_spin_orbit_eV_per_atom": -1.41, "band_gap_with_spin_orbit_eV": 1.59, "dimensions_of_bonding": 3, "is_polar": false, "nearest_neighbours_Å": {"Hg–Se": 2.59, "Gd–Se": 2.92, "K–Se": 3.31}, "neighbours": {"K": "8 Se (2 at 3.31, 4 at 3.52 and 2 at 3.69 Å) and 2 Hg at 3.68 Å", "Gd": "6 Se (4 at 2.92 and 2 at 2.96 Å) [GdSe₆ octahedron, angles 86 to 94°]", "Hg": "4 Se (2 at 2.59 and 2 at 2.72 Å) [HgSe₄ tetrahedron, angles 102 to 119°]", "Se1": "2 Hg at 2.72 Å, 2 Gd at 2.96 Å and 2 K at 3.31 Å", "Se2": "1 Hg at 2.59 Å, 2 Gd at 2.92 Å and 3 K (2 at 3.52 and 1 at 3.69 Å)"}, "shortest_distances_of_other_pairs_Å": {"Gd–Hg": 3.54}, "lowest_mixture_of_other_formulas": [{"formula": "KGdSe2", "space_group": "R-3m", "share_of_atoms": 0.667, "formation_energy_eV_per_atom": -2.023, "structure_is_by_analogy": true}, {"formula": "HgSe", "space_group": "P3_221", "share_of_atoms": 0.333, "formation_energy_eV_per_atom": -0.254, "structure_is_from": "the Materials Project"}], "energy_above_that_mixture_meV_per_atom": 32}, "structure": {"cell": {"a": 4.233, "b": 14.531, "c": 11.054}, "sites": [["K", "4c", 0, 0.2514, 0.25], ["Gd", "4a", 0, 0, 0], ["Hg", "4c", 0, 0.5439, 0.25], ["Se", "4c", 0, 0.9261, 0.25], ["Se", "8f", 0, 0.3662, 0.5474]], "relaxed_in": "r²SCAN+rVV10", "before_relaxation": {"source": "a calculated one from the Alexandria database", "space_group": "Cmcm", "cell": {"a": 4.288, "b": 15.044, "c": 11.196}, "sites": [["K", "4c", 0, 0.2516, 0.25], ["Gd", "4a", 0, 0, 0], ["Hg", "4c", 0, 0.5427, 0.25], ["Se", "4c", 0, 0.9276, 0.25], ["Se", "8f", 0, 0.3704, 0.5466]]}}, "notes_on_the_results": {"notes": ["Through its 6 Se, Gd shares edges with 2 Gd and 4 Hg, and corners with 2 Gd (Gd–Se–Gd 138°). Through its 4 Se, Hg shares edges with 4 Gd, and corners with 2 Hg (Hg–Se–Hg 102°). That count leaves out K.", "The formation energy is relative to bcc K, ferromagnetic hcp Gd, solid Hg and trigonal Se.", "The HgSe in the mixture lies 24 meV per atom below its usual form, which is in space group F-43m (COD 9000047).", "Its band edges weren't searched for again with spin–orbit coupling, so its gap with that may be too wide."], "on_the_method": {"known_error": "On compounds with a large volume per atom in our tests, it missed measured formation enthalpies by 0.06 eV per atom and volumes by 1.7% on average. Its competing phases and elements may have used any of our builds. Put on one zero, their energies agreed within 0.13 meV per atom in nine of ten, but about one magnetic run in fifty ended in another state."}}, "run_times": {"relaxation_and_ground_state": ["The learned potential PET-OMat, first guess at the structure, which DFT may not use (12 atoms): 7 s on 4 vCPUs (Intel Xeon).", "r²SCAN+rVV10 single point, 7 runs (spin-polarised): from 21 s (12 atoms, 24 k-points, light settings) to 44 s (24 atoms, 12 k-points, light settings) on 4 vCPUs (Intel Xeon), summing to 3.8 min.", "r²SCAN+rVV10 single point, 8 runs (spin-polarised): from 12 s (24 atoms, 12 k-points, light settings) to 58 s (24 atoms, 72 k-points) on 16 vCPUs (Intel Xeon), summing to 2.9 min.", "r²SCAN+rVV10 relaxation (12 atoms, 24 k-points, spin-polarised, 7 steps): 23 s on 16 vCPUs (Intel Xeon).", "r²SCAN+rVV10 single point with band energies, 3 runs (24 atoms, spin-polarised): from 33 s (72 k-points, bands at 5 k-points) to 60 s (72 k-points, bands at 68 k-points) on 16 vCPUs, summing to 2.2 min.", "r²SCAN+rVV10+SOC single point with band energies (24 atoms, 12 k-points, bands at 13 k-points): 2.3 min on 16 vCPUs (Intel Xeon).", "Together these used 2.4 vCPU-hours."]}}